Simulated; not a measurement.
{"formula": "Ba2LaIrO6", "space_group": "R-3", "property": "Bader charges", "method": {"name": "r²SCAN, with Bader's analysis of the density", "program": "our DFT code", "known_error": "In our tests on over 100 crystals, our DFT code's and VASP's mean charges of an element differed by 0.01 e in the median, and by about 0.3 e at most, in perchlorates, where our DFT code's match a calculation with all the electrons."}, "notes": ["A Bader charge is not an oxidation state: in a salt it's usually smaller, and in an alloy it also counts how the atoms share the space.", "Our own script averages the atoms' charges, and gives any maximum of the density on a bond between two like atoms of a non-metal or metalloid to those atoms.", "Electrons between the atoms, as in an electride, count as an atom's unless the density has a maximum there.", "The values leave out spin–orbit coupling.", "The remaining notes are on the crystal's structure and ground state.", "Without a U, r²SCAN can turn an insulating oxide or halide with moments into a metal.", "The magnetic orders were compared without spin–orbit coupling, which is strong on Ir, and can change which is lowest.", "r²SCAN can give a metal moments that are too large, or that the real one lacks, and can choose the wrong order."], "caution": "The crystal's structure or ground state is in some doubt; see the notes after the results.", "structure": {"cell": {"a": 6.095, "c": 14.673}, "sites": [["Ba", "6c", 0, 0, 0.252], ["La", "3a", 0, 0, 0], ["Ir", "3b", 0, 0, 0.5], ["O", "18f", 0.0312, 0.476, 0.2432]], "relaxed_in": "r²SCAN", "starting_structure": "a calculated one from the Materials Project"}, "values": {"mean_charges_e": {"Ba": 1.58, "La": 2.05, "Ir": 2.06, "O": -1.21}, "mean_basin_volumes_Å3": {"Ba": 23.6, "La": 17.3, "Ir": 11.1, "O": 13.6}}, "ground_state": {"method": "r²SCAN", "program": "our DFT code", "energy_above_hull_meV_per_atom": 0, "magnetic_order": "ferromagnetic"}, "notes_on_the_results": {"notes": ["The remaining notes are on the crystal's structure and ground state.", "The Ir ions lie on a symmetry axis and, by a rough count from the net moment, may have their d level partly filled. Uniform strains that split it led to no clearly lower state, but no run started from a Jahn–Teller distortion that alternates from ion to ion. So r²SCAN could have missed a gap that needs such a distortion, or an order of the orbitals or charges.", "Spin–orbit coupling takes the ground state's density of states at the Fermi level from 0.28 to 0.19 per eV per atom.", "By the formula's charges, its Ir has four 5d electrons, and in an octahedron spin–orbit coupling usually leaves such an ion with no moment (J = 0). So the real crystal may well have no moments on Ir, and no order of them. In our tests K₂OsBr₆ and Ba₂YIrO₆ kept their moments even with the coupling, though both are really non-magnetic (Warzanowski et al., doi:10.1103/PhysRevB.108.125120, 2023; and Hammerath et al., arXiv:1707.06027, 2017)."]}, "run_times": {"this_property": ["Our DFT code, r²SCAN single point with Bader charges (10 atoms, 8×8×8 k-mesh, spin-polarised): 23 s on 16 vCPUs (AMD EPYC)."]}}